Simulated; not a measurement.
{"formula": "CaRuCuSi2", "space_group": "I-4m2", "property": "relaxed structure and formation energy", "method": {"name": "r²SCAN", "program": "dft", "known_error": "On alloys and other crystals with few anions or none in our tests, it missed measured formation enthalpies by 0.05 eV per atom and volumes by 1.5% on average. Its competing phases and elements may have used any of our builds. Put on one zero, their energies agreed within 0.13 meV per atom in nine of ten, but about one magnetic run in fifty ended in another state."}, "notes": ["A learned potential took the relaxation's first steps, and DFT finished it. No distortion of lower symmetry was looked for, except any that an order of spins or orbitals brings, so the crystal may be unstable against one.", "The hull is built from a list of measured and predicted phases of these elements, in the same method. Most of those were relaxed by a learned potential and then loosely by DFT, which in a few left the potential's cell as it was.", "In our tests the cohesive energies of 22 transition metals missed by 0.4 eV per atom on average, and a compound carries its elements' errors in proportion.", "The states at the Fermi level are averaged over about 0.1 eV.", "The formation energy is relative to fcc Ca, hcp Ru, fcc Cu and diamond Si.", "Our list of phases has no other structure of this formula, so none was compared."], "structure": {"cell": {"a": 4.011, "c": 10.136}, "sites": [["Ca", "2a", 0, 0, 0], ["Ru", "2c", 0, 0.5, 0.25], ["Cu", "2d", 0, 0.5, 0.75], ["Si", "4e", 0, 0, 0.3766]], "relaxed_in": "r²SCAN", "before_relaxation": {"source": "a calculated one from the Open Quantum Materials Database", "space_group": "I-4m2", "cell": {"a": 4.04, "c": 10.121}, "sites": [["Ca", "2a", 0, 0, 0], ["Ru", "2c", 0, 0.5, 0.25], ["Cu", "2d", 0, 0.5, 0.75], ["Si", "4e", 0, 0, 0.3781]]}}, "values": {"formation_energy_eV_per_atom": -0.546, "energy_above_hull_meV_per_atom": 63, "cohesive_energy_eV_per_atom": 4.87, "band_gap_eV": 0.0, "states_at_fermi_level_per_eV_per_atom": 0.51, "unenhanced_sommerfeld_coefficient_mJ_per_K2_per_mol_of_atoms": 1.21, "density_g_per_cm3": 5.31, "volume_Å3_per_atom": 16.3, "magnetic_order": "none", "dimensions_of_bonding": 3, "is_polar": false, "nearest_neighbours_Å": {"Cu–Si": 2.38, "Ru–Si": 2.38, "Ca–Si": 3.1}, "neighbours": {"Ca": "8 Si at 3.10 Å, 4 Ru at 3.23 Å and 4 Cu at 3.23 Å", "Ru": "4 Si at 2.38 Å, 4 Cu at 2.84 Å and 4 Ca at 3.23 Å", "Cu": "4 Si at 2.38 Å, 4 Ru at 2.84 Å and 4 Ca at 3.23 Å", "Si": "2 Ru at 2.38 Å, 2 Cu at 2.38 Å, 1 Si at 2.50 Å and 4 Ca at 3.10 Å"}, "lowest_mixture_of_other_formulas": [{"formula": "CaCu2Si2", "space_group": "I4/mmm", "share_of_atoms": 0.5, "formation_energy_eV_per_atom": -0.432, "structure_is_from": "the Materials Project"}, {"formula": "CaRu2Si2", "space_group": "I4/mmm", "share_of_atoms": 0.5, "formation_energy_eV_per_atom": -0.786, "structure_is_by_analogy": true}], "energy_above_that_mixture_meV_per_atom": 63}, "notes_on_the_results": {"notes": ["No lower state came from starting with parallel or opposed spins."]}, "run_times": {"relaxation_and_ground_state": ["The learned potential PET-MAD, first guess at the structure, which DFT may not use (5 atoms): 13 s on 4 vCPUs (AMD EPYC).", "r²SCAN single point, 10 runs: from 8 s (5 atoms, 392 k-points, light settings) to 82 s (10 atoms, 200 k-points, spin-polarised, light settings) on 4 vCPUs (Intel Xeon), summing to 4.1 min.", "r²SCAN single point (10 atoms, 288 k-points, spin-polarised, light settings): 20 s on 16 vCPUs (Intel Xeon).", "r²SCAN relaxation, 2 runs (5 atoms, 5 steps): 24 s (512 k-points) and 32 s (1,125 k-points) on 4 vCPUs (Intel Xeon).", "r²SCAN single point with band energies (5 atoms, 576 k-points, bands at 284 k-points): 53 s on 4 vCPUs (Intel Xeon).", "Together these used 30 vCPU-minutes."]}}